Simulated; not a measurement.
{"formula": "Rb2GeI2Cl2", "space_group": "I4/mmm", "property": "refractive index and optical absorption", "method": {"name": "r²SCAN+rVV10 by independent particles, moved to HSE06's gap, without excitons, local fields, phonons or spin–orbit coupling", "program": "dft", "known_error": "In our tests on 54 crystals with direct gaps over 1.2 eV, it missed the refractive index measured below the gap by 3% on average, while Abbe numbers were about a quarter too high, and absorption near the edge was often only half the measured."}, "notes": ["If p, d or f levels of I form a band edge, spin–orbit coupling mixes them, which can shrink the spread between polarisations.", "The onsets share the error of HSE06's gap. In our tests on 31 oxides and halides of Zn, Cd, Ga, In, Ge, Sn or Sb, HSE06's gap was nearly always narrower than the measured one, by 0.55 eV on average.", "If this is a halide perovskite, its gap with the coupling is far too narrow: in our tests by 0.5 eV with germanium, and in static cubic cells by 1.1 to 2.1 with tin and 1.5 with lead.", "Coordinates of k are in the reciprocal axes of the conventional cell.", "The remaining notes are on the crystal's structure and ground state.", "The gap of a halide in r²SCAN+rVV10 is typically 25 to 35% too narrow, by our tests."], "caution": "Some of these results are doubtful; see the notes after them.", "structure": {"cell": {"a": 5.241, "c": 17.941}, "sites": [["Rb", "4e", 0, 0, 0.372], ["Ge", "2a", 0, 0, 0], ["I", "4e", 0, 0, 0.1671], ["Cl", "4c", 0, 0.5, 0]], "relaxed_in": "r²SCAN+rVV10", "starting_structure": "a calculated one from the Open Quantum Materials Database"}, "values": {"refractive_index_at_long_wavelengths": 2.12, "electronic_permittivity": 4.5, "refractive_index_at_589_nm": 2.61, "refractive_index_at_589_nm_by_polarisation": {"across c": 2.75, "along c": 2.3}, "birefringence_at_long_wavelengths": 0.037, "birefringence_at_589_nm": 0.457, "abbe_number": null, "onset_of_direct_absorption_at_1_per_μm_eV": 2.08, "onset_above_band_gap_eV": 0.0, "onset_of_direct_absorption_at_10_per_μm_eV": 2.93, "direct_absorption_at_589_nm_per_μm": 2.3, "efficiency_of_an_ideal_solar_cell_0.5_μm_thick_by_direct_absorption_percent": 20.8}, "ground_state": {"method": "r²SCAN+rVV10", "program": "dft", "energy_above_hull_meV_per_atom": 0, "magnetic_order": "none"}, "notes_on_the_results": {"notes": ["Every transition is moved up by 0.44 eV, which makes the least direct gap 2.08 eV, as in HSE06. That is also its band gap.", "The transition across r²SCAN+rVV10's least direct gap, at the zone-boundary point k = (0.5, 0.5, 0), is allowed: its Kane energy 2|p|²/m is 3.14 eV, as a mean over polarisations (4.7 across c and 0.00 along c). Another strong transition lies only 0.11 eV higher, and isn't counted.", "Some polarisation reaches 1 per μm at 2.08 eV, and at 3.29 eV all of them do, a spread of 1.21 eV. By axis, it is first reached at 2.08 eV across c and 3.29 eV along c.", "Up to 9 eV, the mean ε₂, smoothed by 0.1 eV, has peaks of 2.3 at 3.4 eV, 6.4 at 4.5 eV and 5.2 at 7.6 eV.", "Light of 589 nm lies above the direct gap, so the index there is the real part of a complex one, which we haven't tested and which can change fast with the wavelength. The mean index doesn't rise from 656 nm to 486, where it is 2.35 and 2.28, so it has no Abbe number.", "Sunlight (AM1.5G) offers 12.8 mA/cm² above the band gap of 2.08 eV, of which a film 500 nm thick on a mirror, with no reflection at its front, absorbs 12.7. With only the radiative loss of a perfect absorber with that gap, a film's efficiency would be 20.8%.", "Spin–orbit coupling, which is left out, narrows the least direct gap by 0.07 eV, and may move the onsets by as much."]}, "run_times": {"this_property": ["HSE06 single point with band energies (7 atoms, 75 k-points, bands at 2 k-points): 13 s on 16 vCPUs (Intel Xeon).", "r²SCAN+rVV10 single point with independent-particle optics (7 atoms, 64 k-points, 83 bands, k·p interpolation between the k-points): 44 s on 4 vCPUs (Intel Xeon).", "r²SCAN+rVV10 single point with independent-particle optics (7 atoms, 64 k-points, 1 k-point for the optics, 15 empty bands): 23 s on 4 vCPUs (Intel Xeon).", "Together these used 7.9 vCPU-minutes."]}}